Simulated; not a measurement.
{"formula": "AgPtAsO6", "space_group": "P-31c", "property": "magnetic moments under pressure", "method": {"name": "r²SCAN, from cells of slightly less and more volume with the shape and atoms relaxed, at 0 K", "program": "dft", "known_error": "In our tests of r²SCAN on three strongly magnetic metals, the net moment's fall with pressure was within 12% of the measured one in two of them, but three times too small in YFe₂, and in 29 crystals whose d ln m/d ln V was 1 or more, another meta-GGA found no magnetic order in half, and typically differed by a factor of two in the rest."}, "notes": ["The values leave out spin–orbit coupling.", "The remaining notes are on the crystal's structure and ground state.", "Without a U, r²SCAN can turn an insulating oxide or halide with moments into a metal.", "r²SCAN can give a metal moments that are too large, or that the real one lacks, and can choose the wrong order."], "values": {"log_moment_slope_with_log_volume": -5.43, "hydrostatic_bulk_modulus_GPa": 107}, "structure": {"cell": {"a": 5.041, "c": 9.232}, "sites": [["Ag", "2b", 0, 0, 0], ["Pt", "2c", "1/3", "2/3", 0.25], ["As", "2d", "2/3", "1/3", 0.25], ["O", "12i", 0.0185, 0.379, 0.6369]], "relaxed_in": "r²SCAN", "starting_structure": "a calculated one from the Alexandria database"}, "ground_state": {"method": "r²SCAN", "program": "dft", "energy_above_hull_meV_per_atom": 60, "magnetic_order": "antiferromagnetic"}, "notes_on_the_results": {"notes": ["With 2% less and more volume (steps of 0.02 in ln V), and the shape and atoms relaxed, in the same magnetic order, the pressure changes by +2.33 and −1.95 GPa, which is a bulk modulus of 107 GPa. Each 1% of volume changes a by 0.13% and c by 0.75%.", "The integral of the spin density's size, which is 0.11 μB per atom, changes by +9.61% when squeezed and by −12.09% when stretched, so d ln m/d ln V is −5.43."]}, "run_times": {"this_property": ["r²SCAN relaxation in a fixed cell, 5 runs (18 atoms, 600 k-points, spin-polarised): from 27 s (1 step) to 66 s (4 steps) on 16 vCPUs (AMD EPYC), summing to 3.8 min."]}}